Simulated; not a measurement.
{"formula": "RaNi2S4", "space_group": "P2_1/m", "property": "refractive index and optical absorption", "method": {"name": "r²SCAN by independent particles, moved to HSE06's gap, without excitons, local fields, phonons or spin–orbit coupling", "program": "dft"}, "notes": ["The onsets share the error of HSE06's gap. In our tests on eight compounds of Cr, Fe, Co or Ni without moments, HSE06's gap was always wider than the measured one, by 0.5 to 2.3 eV, about as much as it lay above plain r²SCAN's.", "Coordinates of k are in the reciprocal axes of the conventional cell.", "The remaining notes are on the crystal's structure and ground state.", "Nearly all the compounds of Ra from which the hull is built are copies of like elements' compounds, so a missing competing phase is likelier than usual."], "caution": "Some of these results are doubtful; see the notes after them.", "values": {"refractive_index_at_long_wavelengths": 2.83, "electronic_permittivity": 7.98, "refractive_index_at_589_nm": 3.44, "refractive_index_at_589_nm_by_polarisation": {"perpendicular to the ab plane": 3.02, "along b": 3.35, "along a": 3.9}, "birefringence_at_long_wavelengths": 0.343, "birefringence_at_589_nm": 0.885, "abbe_number": null, "onset_of_direct_absorption_at_1_per_μm_eV": 2.18, "onset_above_band_gap_eV": 0.17, "onset_of_direct_absorption_at_10_per_μm_eV": 2.3, "direct_absorption_at_589_nm_per_μm": 0, "efficiency_of_an_ideal_solar_cell_0.5_μm_thick_by_direct_absorption_percent": 17.2}, "structure": {"cell": {"a": 6.602, "b": 6.58, "c": 7.232, "beta": 109.94}, "sites": [["Ra", "2e", 0.2759, 0.25, 0.4893], ["Ni", "2a", 0, 0, 0], ["Ni", "2e", 0.5108, 0.25, 0.008], ["S", "2e", 0.0192, 0.25, 0.8028], ["S", "2e", 0.7861, 0.25, 0.518], ["S", "4f", 0.3568, 0.0024, 0.1152]], "relaxed_in": "r²SCAN", "starting_structure": "a guess, made by putting other elements into another crystal's structure, with its cell estimated from like compounds, by learned potentials and a fit to DFT's volumes"}, "ground_state": {"method": "r²SCAN", "program": "dft", "energy_above_hull_meV_per_atom": 24, "magnetic_order": "none"}, "notes_on_the_results": {"notes": ["The shift to HSE06's gap, of 1.29 eV, is probably set by d or f levels. It would then be false for the other transitions, and this spectrum far from the real one.", "Every transition is moved up by 1.29 eV, which makes the least direct gap 2.18 eV, as in HSE06. The band gap in HSE06 is 2.01 eV, and without phonons nothing is absorbed between the two.", "The transition across r²SCAN's least direct gap, at a point near k = (0.39, 0, −0.27), is weak: its Kane energy 2|p|²/m is 0.24 eV, as a mean over polarisations. The first transition at that point whose mean Kane energy is 1 eV or more lies 1.19 eV higher.", "Some polarisation reaches 1 per μm at 2.18 eV, and at 2.30 eV all of them do, a spread of 0.12 eV. The first polarisation lies at 30° from a and the last at 34° from c, 74° apart.", "Up to 9 eV, the mean ε₂, smoothed by 0.1 eV, has peaks of 9.5 at 3.2 eV and 6.2 at 7.5 eV.", "The mean index rises by 0.4379 from 656 to 486 nm, for an Abbe number of 5.6, which doesn't count, since the crystal absorbs at or near those wavelengths.", "Sunlight (AM1.5G) offers 14.3 mA/cm² above the band gap of 2.01 eV, of which a film 500 nm thick on a mirror, with no reflection at its front, absorbs 10.9 by direct transitions. With only the radiative loss of a perfect absorber with that gap, a film's efficiency would be 17.2%. That is as uncertain as the absorption near the edge.", "The shift exceeds the gap that it corrects, so the strength of the absorption near the edge is uncertain.", "The remaining notes are on the crystal's structure and ground state.", "At its size, the gap in r²SCAN is typically 20 to 40% too narrow, by our tests, and can be under half the real one."], "on_the_method": {"known_error": "In our test on pyrite, in which so large a shift was set by d levels, this method put the edge of absorption over 1 eV too high."}}, "run_times": {"this_property": ["HSE06 single point with band energies (14 atoms, 48 k-points, bands at 8 k-points): 37 s on 32 vCPUs (Intel Xeon).", "r²SCAN single point with independent-particle optics, 2 runs (14 atoms, 120 k-points): 66 s (1 k-point for the optics, 51 empty bands) and 23 min (87 empty bands, k·p interpolation between the k-points) on 4 vCPUs (Intel Xeon).", "Together these used 1.9 vCPU-hours."]}}